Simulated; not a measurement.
{"title": "CCl₄(g) → CCl₃* + Cl*, at a threefold atom at the trench's edge and the dimer atom that it bears (bare In and bare As) on InAs(001)-β2(2×4)", "sort": "dissociative adsorption", "process": "epitaxy on InAs from the vapour, or its doping, pretreatment or contamination", "equation": "CCl₄(g) → CCl₃* + Cl*", "surface": "InAs(001)-β2(2×4): two As dimers on top and one in a trench. It is clean. The site is a threefold atom at the trench's edge and the dimer atom that it bears (In and As), which are bare. In the equation, * marks a group on the surface.", "molecules": ["carbon tetrachloride"], "series": [{"series": "dissociative adsorption, as the crystal changes (reaction: CCl₄(g) → CCl₃* + Cl*; face: (001)-β2(2×4); cover of the other sites: none; site: a threefold atom at the trench's edge and the dimer atom that it bears)", "what_changes": "the crystal", "here": "InAs, at a threefold atom at the trench's edge and the dimer atom that it bears (bare In and bare As)"}, {"series": "dissociative adsorption, as the reaction changes (crystal: InAs; face: (001)-β2(2×4); cover of the other sites: none; at a threefold atom at the trench's edge and the dimer atom that it bears (bare In and bare As))", "what_changes": "the reaction", "here": "CCl₄(g) → CCl₃* + Cl*"}, {"series": "dissociative adsorption, as the site changes (reaction: CCl₄(g) → CCl₃* + Cl*; crystal: InAs; face: (001)-β2(2×4); cover of the other sites: none)", "what_changes": "the site", "here": "at a threefold atom at the trench's edge and the dimer atom that it bears (bare In and bare As)"}], "method": {"slab": "The slab has 7 atomic layers, and was built at the bulk's r²SCAN+rVV10 lattice constants. Its lowest two layers are held, as is the underside's ending of H on three dangling bonds in four. The top's reconstruction and cover were chosen, and weren't tested against others. For this record DFT relaxed all but the 56 held atoms of the slab's 124 (In₄₄As₅₆H₂₄), in a periodic cell of 17.20 by 17.20 Å at 90° (2.96 nm²) that is 27.5 Å high.", "dft": "Plane-wave PAW DFT in our DFT code, with a cutoff of 510 eV (around which the plane waves fade out), the single k-point (0.25, 0.25), Gaussian smearing of 0.02 eV and a dipole correction. Each gas is one molecule in a box, at the same cutoff. Structures were converged on r²SCAN+rVV10's own forces, to 0.03 eV/Å unless a doubt says otherwise, by our optimiser, in which a learned potential only chooses the next point. Each energy is then a single point with a search for lower electronic states, magnetic ones included. The values in HSE06-D3(BJ), rev-vdW-DF2 and RPBE are such single points on r²SCAN+rVV10's structures, and not those methods' own minima or saddles. RPBE has no dispersion term, so can put a state that dispersion binds, as it does a large adsorbed molecule, far too high.", "search": "Paths were searched with the potential PET-MAD (PET-MAD-S 1.6, learned from r²SCAN without spin), with D3(BJ) added. From 2 choices of reacting atoms it relaxed 94 poses with the bonds half made, tried to climb from 0 of them to saddles, and drove the bonds from 26 other starts, and found 3 paths, repeats included. The choices were of these sorts: CCl₃ goes to the In atom and Cl to the As atom; CCl₃ goes to the As atom and Cl to the In atom. One of the lowest paths was then tried in DFT. Each saddle has a negative curvature in DFT, and was followed down on both sides. A lower path, or another reaction altogether, may exist. Any barrier between the gas and the path's start wasn't searched for in DFT.", "zero_point_terms": "They are harmonic, from the vibrations of 11 atoms at and around the reacting bonds, with all the others held. Each is for r²SCAN+rVV10's own states, and needn't suit a method whose value is between others.", "warnings": "The optimiser's points go through the program's interface for dynamics, which can warn of a trajectory's energy whenever the search jumps to an unrelated structure. A real change of electronic state at a given structure shows against its single point, and is then listed as a doubt."}, "known_errors": ["This sort of step missed our check against measurements. Against 3 measured activation energies of hydrides' and HCl's sticking on Si(001) and Ge(001), with zero-point terms added and the lowest of our mechanisms for each, r²SCAN+rVV10 was off by 0.33 eV on average (98% of their mean size), and too low in each. On the same structures the error was 0.26 eV (77%) in HSE06-D3(BJ), 0.21 eV (62%) in rev-vdW-DF2, 0.19 eV (57%) in RPBE. An apparent activation energy of sticking is only a rough measure of the saddle's energy from the gas.", "In 94 random steps of this kind, a second search with two to four times the tries found a path more than 0.1 eV lower, or one with no barrier, in 6, where barriers averaged 1.0 eV. Six slower ones hadn't ended, and neither search can find a mechanism that wasn't among its routes.", "On our structures, mostly of non-metals, VASP's single points repeated 133 of r²SCAN+rVV10's barriers to 0.008 eV on average (1% of their mean size), and 159 reaction energies to 0.012 eV (1%). A finer k-mesh moved such values by under 0.01 eV on average (under 1%), and by 0.17 eV at most.", "Energies are electronic ones, extrapolated to no smearing, with no zero-point, thermal or entropy terms and no spin–orbit coupling. They hold for this slab and coverage, and the slab's size wasn't varied for this case."], "doubts": ["Some of these results are doubtful; see the notes after them."], "reacting_bonds": {"site_and_mechanism": "CCl₃ goes to the As atom and Cl to the In atom", "bonds_to_form": ["C125–As4", "Cl126–In14"], "bonds_to_break": ["C125–Cl126"]}, "outcome": "Two saddles were found on the path.", "values": [{"quantity": "barrier", "definition": "The energy of saddle 1 less that of the adsorbed complex. It's the path's largest rise from a minimum to a later saddle. The path itself starts 0.04 eV above the latter, and no barrier between those two was calculated.", "eV": {"r²SCAN+rVV10": 0.47, "HSE06-D3(BJ)": 0.78, "rev-vdW-DF2": 0.48, "RPBE": 0.39}, "agreement": "The slab's 3 methods with dispersion span 0.31 eV, or 66% of r²SCAN+rVV10's value.", "zero_point_term_to_add_eV": {"r²SCAN+rVV10": -0.03}}, {"quantity": "saddle's energy from the gas", "definition": "The energy of saddle 1 less that of the reactants apart. It's negative where the saddle lies below the gas's level.", "eV": {"r²SCAN+rVV10": -0.06, "HSE06-D3(BJ)": 0.14, "rev-vdW-DF2": 0.04, "RPBE": 0.65}, "agreement": "The slab's 3 methods with dispersion disagree on the sign, and span 0.20 eV. RPBE, without dispersion, has the opposite sign to r²SCAN+rVV10.", "zero_point_term_to_add_eV": {"r²SCAN+rVV10": -0.02}}, {"quantity": "reverse barrier", "definition": "The energy of saddle 1 less that of the path's end. It's the largest such rise on the way back from the path's end.", "eV": {"r²SCAN+rVV10": 2.13, "HSE06-D3(BJ)": 2.49, "rev-vdW-DF2": 1.92, "RPBE": 1.77}, "agreement": "The slab's 3 methods with dispersion span 0.57 eV, or 27% of r²SCAN+rVV10's value.", "zero_point_term_to_add_eV": {"r²SCAN+rVV10": -0.03}}, {"quantity": "largest rise", "definition": "Each method's own largest rise from one state to a later one, between the reactants and the products, among the states that it calculated. In r²SCAN+rVV10 it's from the adsorbed complex to saddle 1.", "eV": {"r²SCAN+rVV10": 0.47, "HSE06-D3(BJ)": 0.78, "rev-vdW-DF2": 0.48, "RPBE": 0.65}, "agreement": "The slab's 3 methods with dispersion span 0.31 eV, or 66% of r²SCAN+rVV10's value.", "zero_point_term_to_add_eV": {"r²SCAN+rVV10": -0.03}}, {"quantity": "adsorption energy", "definition": "The energy of the adsorbed complex less that of the reactants apart. It's negative where the gas binds, before it reacts. Only places near the reacting sites were searched.", "eV": {"r²SCAN+rVV10": -0.52, "HSE06-D3(BJ)": -0.64, "rev-vdW-DF2": -0.44, "RPBE": 0.26}, "agreement": "The slab's 3 methods with dispersion agree on the sign, and span 0.20 eV, or 38% of r²SCAN+rVV10's value. RPBE, without dispersion, has the opposite sign to r²SCAN+rVV10.", "zero_point_term_to_add_eV": {"r²SCAN+rVV10": 0.01}}, {"quantity": "reaction energy", "definition": "The energy of the path's end less that of the reactants apart. It's negative where the step releases energy. The product is the minimum in which this path ends, and may not be the lowest.", "eV": {"r²SCAN+rVV10": -2.18, "HSE06-D3(BJ)": -2.35, "rev-vdW-DF2": -1.89, "RPBE": -1.12}, "agreement": "The slab's 3 methods with dispersion agree on the sign, and span 0.46 eV, or 21% of r²SCAN+rVV10's value. RPBE, without dispersion, has the same sign as r²SCAN+rVV10.", "zero_point_term_to_add_eV": {"r²SCAN+rVV10": 0.01}}], "rate_constants": {"about": "log₁₀ of rates in s⁻¹ over one saddle at one site, by harmonic transition-state theory. Each takes its method's energies, and r²SCAN+rVV10's quantum vibrations of the atoms that the zero-point terms cover, with those under 50 cm⁻¹ raised to that. The spread is that of the methods with dispersion. It isn't the whole error, since tunnelling, other paths, anharmonic motion and the other atoms' entropy are left out. None is given where a barrier is too low for the theory, or from a molecule that the method binds by under 3kT. They haven't been checked against measurements, and aren't rates of growth or etching.", "tables": [{"of": "From the gas over saddle 1. It's for a free site and an ideal gas at 1 Torr, and holds while adsorbed molecules mostly desorb again. None is given where they would mostly fill the site.", "rates": [{"celsius": 400, "log10_per_second": {"r²SCAN+rVV10": 2.4, "HSE06-D3(BJ)": 1.0, "rev-vdW-DF2": 1.8, "RPBE": -2.8}, "spread_in_decades": 1.4}, {"celsius": 550, "log10_per_second": {"r²SCAN+rVV10": 2.5, "HSE06-D3(BJ)": 1.4, "rev-vdW-DF2": 2.0, "RPBE": -1.8}, "spread_in_decades": 1.1}, {"celsius": 700, "log10_per_second": {"r²SCAN+rVV10": 2.6, "HSE06-D3(BJ)": 1.6, "rev-vdW-DF2": 2.2, "RPBE": -1.0}, "spread_in_decades": 1.0}]}, {"of": "From the adsorbed complex over saddle 1. The molecule can desorb instead, so this doesn't rank gases by how readily they react.", "rates": [{"celsius": 400, "log10_per_second": {"r²SCAN+rVV10": 9.4, "HSE06-D3(BJ)": 7.1, "rev-vdW-DF2": 9.3, "RPBE": null}, "spread_in_decades": 2.3}, {"celsius": 550, "log10_per_second": {"r²SCAN+rVV10": 10.0, "HSE06-D3(BJ)": 8.1, "rev-vdW-DF2": 10.0, "RPBE": null}, "spread_in_decades": 1.9}, {"celsius": 700, "log10_per_second": {"r²SCAN+rVV10": 10.5, "HSE06-D3(BJ)": 8.9, "rev-vdW-DF2": 10.4, "RPBE": null}, "spread_in_decades": 1.6}]}, {"of": "Backwards from the path's end over saddle 1.", "rates": [{"celsius": 400, "log10_per_second": {"r²SCAN+rVV10": -2.7, "HSE06-D3(BJ)": -5.5, "rev-vdW-DF2": -1.2, "RPBE": -0.1}, "spread_in_decades": 4.3}, {"celsius": 550, "log10_per_second": {"r²SCAN+rVV10": 0.2, "HSE06-D3(BJ)": -2.1, "rev-vdW-DF2": 1.4, "RPBE": 2.3}, "spread_in_decades": 3.5}, {"celsius": 700, "log10_per_second": {"r²SCAN+rVV10": 2.2, "HSE06-D3(BJ)": 0.3, "rev-vdW-DF2": 3.2, "RPBE": 4.0}, "spread_in_decades": 2.9}]}]}, "notes": ["Where two minima follow each other on the path, the saddle between them wasn't located. They can differ in conformation or in bonding."], "states": {"about": "All of these are r²SCAN+rVV10's, unless a key names another method. An atom's number is its place in the cell, and a bonded neighbour is any atom within about 1.3 times the sum of the covalent radii, which at a saddle can be a mere contact. Energies count from the surface before the step, with any arriving gas far away. An imaginary wavenumber is from DFT's curvature along a direction that the optimiser's model gave, so its size is a lower limit. Bader's charges are left out where their basins were doubtful, and on a slab with covalent bonds between like atoms, where their signs can mislead. Löwdin's are on another scale, and are too positive by the electrons that their orbitals miss, as their mean shows. Atoms' moments are Hirshfeld's. A slab's gap and edges are those of the whole thin slab at its k-points, surface states and underside included, so they aren't the material's own. Those points omit Γ, so they can overstate even the slab's gap, and serve only to compare states. Where a molecule has no bound empty level, its LUMO is a state of its box. The dipole is the whole cell's, and is positive where its positive end is on top.", "in_order": [{"state": "the surface before the step", "is": "a minimum", "bonded_neighbours_Å": {"As4": "As6 2.48, In14 2.59, In13 2.71", "In14": "As4 2.59, As31 2.61, As27 2.65"}, "loewdin_charges_e": {"As4": -0.12, "In14": 0.36, "mean of all atoms": 0.03}, "gap_eV": {"r²SCAN+rVV10": 1.1, "HSE06-D3(BJ)": 1.47}, "band_edges_from_the_vacuum_eV": {"r²SCAN+rVV10": {"highest_filled": -5.26, "lowest_empty": -4.15}, "HSE06-D3(BJ)": {"highest_filled": -5.45, "lowest_empty": -3.98}}, "dipole_e_Å": -0.65}, {"state": "the arriving gas", "is": "a molecule of CCl₄", "lengths_Å": {"C125–Cl126": 1.77}, "bonded_neighbours_Å": {"C125": "Cl126 1.77, Cl128 1.77, Cl129 1.77, Cl127 1.77", "Cl126": "C125 1.77"}, "loewdin_charges_e": {"C125": 0.1, "Cl126": 0.04, "mean of all atoms": 0.05}, "homo_lumo_gap_eV": {"r²SCAN+rVV10": 5.31, "HSE06-D3(BJ)": 6.55}}, {"state": "the adsorbed complex", "is": "a minimum off the path, the lowest that was found with the gas whole, which may lie at another site", "energy_eV": -0.52, "lengths_Å": {"C125–Cl126": 1.76, "Cl129–In14": 3.25, "Cl127–In17": 3.65}, "bonded_neighbours_Å": {"In14": "As4 2.60, As31 2.61, As27 2.66", "In17": "As6 2.59, As31 2.60, As35 2.65", "C125": "Cl128 1.76, Cl126 1.76, Cl127 1.78, Cl129 1.80", "Cl126": "C125 1.76", "Cl127": "C125 1.78", "Cl129": "C125 1.80"}, "loewdin_charges_e": {"In14": 0.32, "In17": 0.33, "C125": 0.09, "Cl126": 0.07, "Cl127": 0.07, "Cl129": 0.08, "mean of all atoms": 0.03}, "gap_eV": {"r²SCAN+rVV10": 1.11, "HSE06-D3(BJ)": 1.48}, "dipole_e_Å": -0.51}, {"state": "the path's start", "is": "a minimum", "energy_eV": -0.49, "lengths_Å": {"C125–As4": 4.83, "Cl126–In14": 3.11, "C125–Cl126": 1.81}}, {"state": "saddle 1", "is": "a saddle", "energy_eV": -0.06, "lengths_Å": {"C125–As4": 4.55, "Cl126–In14": 2.56, "C125–Cl126": 2.37}, "angles_deg": {"Cl126–C125–As4": 67, "C125–Cl126–In14": 104}, "imaginary_wavenumber_per_cm": 212, "bonded_neighbours_Å": {"As4": "As6 2.48, In14 2.63, In13 2.68", "In14": "Cl126 2.56, As4 2.63, As31 2.63, As27 2.68", "C125": "Cl129 1.70, Cl128 1.70, Cl127 1.71", "Cl126": "In14 2.56"}, "loewdin_charges_e": {"As4": -0.15, "In14": 0.35, "C125": 0.02, "Cl126": -0.23, "mean of all atoms": 0.03}, "moments_muB": {"cell": 0.0, "C125": -0.2}, "gap_eV": {"r²SCAN+rVV10": 0.03, "HSE06-D3(BJ)": 0.12}, "dipole_e_Å": -0.44}, {"state": "intermediate 1", "is": "a minimum", "energy_eV": -0.44, "lengths_Å": {"C125–As4": 5.51, "Cl126–In14": 2.43, "C125–Cl126": 3.71}}, {"state": "intermediate 2", "is": "a minimum", "energy_eV": -0.41, "lengths_Å": {"C125–As4": 3.8, "Cl126–In14": 2.38, "C125–Cl126": 6.03}}, {"state": "saddle 2", "is": "a saddle", "energy_eV": -0.34, "lengths_Å": {"C125–As4": 3.46, "Cl126–In14": 2.39, "C125–Cl126": 5.25}, "angles_deg": {"Cl126–C125–As4": 54, "C125–Cl126–In14": 62}, "imaginary_wavenumber_per_cm": 331, "bonded_neighbours_Å": {"As4": "As6 2.41, In14 2.67, In13 2.70", "In14": "Cl126 2.39, As31 2.64, As27 2.67, As4 2.67", "C125": "Cl129 1.69, Cl128 1.69, Cl127 1.70", "Cl126": "In14 2.39"}, "loewdin_charges_e": {"As4": -0.02, "In14": 0.42, "C125": -0.09, "Cl126": -0.37, "mean of all atoms": 0.03}, "moments_muB": {"cell": 0.0, "C125": 0.53, "As4": -0.52, "Cl129": 0.14, "Cl127": 0.13}, "gap_eV": {"r²SCAN+rVV10": 0.39, "HSE06-D3(BJ)": 0.77}, "dipole_e_Å": -0.6}, {"state": "the path's end", "is": "a minimum", "energy_eV": -2.18, "lengths_Å": {"C125–As4": 2.02, "Cl126–In14": 2.38, "C125–Cl126": 4.6}, "bonded_neighbours_Å": {"As4": "C125 2.02, As6 2.46, In14 2.71, In13 2.73", "In14": "Cl126 2.38, As31 2.63, As27 2.65, As4 2.71", "C125": "Cl128 1.76, Cl129 1.77, Cl127 1.80, As4 2.02", "Cl126": "In14 2.38"}, "loewdin_charges_e": {"As4": 0.23, "In14": 0.44, "C125": -0.07, "Cl126": -0.36, "mean of all atoms": 0.03}, "gap_eV": {"r²SCAN+rVV10": 1.12, "HSE06-D3(BJ)": 1.49}, "dipole_e_Å": -0.74}]}, "structures": {"about": "Positions in Å of the reacting groups and the atoms that hold them, with the vacuum along +z. The slab is periodic in its plane, so two bonded atoms may be printed a cell apart. The minima and saddles are r²SCAN+rVV10's.", "the path's start": "As4 8.68 7.33 16.25; As6 8.67 9.82 16.26; In13 6.58 6.69 14.66; In14 10.26 6.60 14.33; As27 10.86 4.28 13.18; As31 10.94 8.60 12.78; C125 13.24 5.91 16.93; Cl126 13.18 6.80 15.36; Cl127 12.17 4.51 16.85; Cl128 14.90 5.38 17.20; Cl129 12.71 7.00 18.21", "saddle 1": "As4 8.68 7.33 16.23; As6 8.66 9.81 16.26; In13 6.59 6.70 14.66; In14 10.48 6.62 14.45; As27 10.85 4.29 13.18; As31 10.91 8.60 12.77; C125 12.63 5.44 17.48; Cl126 12.82 6.74 15.50; Cl127 11.41 4.29 17.11; Cl128 14.21 4.82 17.61; Cl129 12.18 6.63 18.61", "saddle 2": "As4 8.64 7.50 15.82; As6 8.65 9.89 16.18; In13 6.38 6.65 14.59; In14 10.79 6.61 14.51; As27 10.87 4.27 13.22; As31 10.95 8.58 12.77; C125 8.46 4.97 18.16; Cl126 12.82 6.65 15.77; Cl127 7.04 4.41 17.42; Cl128 9.97 4.56 17.51; Cl129 8.35 6.09 19.42", "the path's end": "As4 8.67 7.48 15.73; As6 8.68 9.88 16.24; In13 6.36 6.63 14.54; In14 10.88 6.58 14.43; As27 10.88 4.25 13.18; As31 10.93 8.61 12.76; C125 8.75 6.65 17.56; Cl126 12.92 6.70 15.64; Cl127 8.64 4.88 17.28; Cl128 10.27 7.03 18.38; Cl129 7.38 7.17 18.56"}, "notes_on_the_results": {"doubts": ["The program warned of the electronic state or energy of intermediate 1 (cancelled moments).", "The program warned of the electronic state or energy of intermediate 2 (cancelled moments).", "The program warned of the electronic state or energy of saddle 2 (cancelled moments)."]}, "run_times": ["relaxations with the learned potential PET-MAD and D3(BJ) (124 atoms): 26 s on 8 vCPUs (AMD EPYC).", "search for the step's paths with the learned potential PET-MAD and D3(BJ) (129 atoms): 4,635 s on 16 vCPUs (Intel Xeon).", "r²SCAN+rVV10 relaxation in our DFT code, with the learned potential PET-MAD choosing the steps, 4 runs (124 to 129 atoms): 107 to 251 s each on 16 vCPUs (AMD EPYC).", "r²SCAN+rVV10 single point in our DFT code, with a search for lower electronic states, 10 runs (124 to 129 atoms): 218 to 1,741 s each on 16 vCPUs (AMD EPYC, AMD EPYC 9755, Intel Xeon, Intel Xeon 6975P-C).", "r²SCAN+rVV10 relaxation of a molecule in our DFT code, with the learned potential PET-MAD choosing the steps (5 atoms): 31 s on 8 vCPUs (Intel Xeon).", "r²SCAN+rVV10 single point of a molecule in our DFT code, with a search for lower electronic states (5 atoms): 38 s on 8 vCPUs (Intel Xeon).", "r²SCAN+rVV10 search for saddles and their ends in our DFT code, with the learned potential PET-MAD choosing the steps (129 atoms): 26,488 s on 16 vCPUs (Intel Xeon).", "r²SCAN+rVV10 search for saddles and their ends in our DFT code, with the learned potential PET-MAD choosing the steps (129 atoms): 14,359 s on 32 vCPUs (Intel Xeon).", "r²SCAN+rVV10 single point in our DFT code, with a search for lower electronic states, 6 runs (129 atoms): 157 to 539 s each on 32 vCPUs (AMD EPYC, Intel Xeon).", "rev-vdW-DF2 single point of a molecule in our DFT code, with a search for lower electronic states (5 atoms): 46 s on 8 vCPUs (Intel Xeon).", "RPBE single point of a molecule in our DFT code, with a search for lower electronic states (5 atoms): 25 s on 8 vCPUs (Intel Xeon).", "HSE06-D3(BJ) single point of a molecule in our DFT code, with a search for lower electronic states (5 atoms): 46 s on 8 vCPUs (Intel Xeon).", "rev-vdW-DF2 single point in our DFT code, with a search for lower electronic states (124 atoms): 139 s on 16 vCPUs (AMD EPYC).", "RPBE single point in our DFT code, with a search for lower electronic states (124 atoms): 146 s on 16 vCPUs (AMD EPYC).", "HSE06-D3(BJ) single point in our DFT code, with a search for lower electronic states (124 atoms): 46 s on one H200.", "rev-vdW-DF2 single points on 4 structures in our DFT code, with a search for lower electronic states (129 atoms): 833 s on 32 vCPUs (AMD EPYC).", "RPBE single points on 4 structures in our DFT code, with a search for lower electronic states (129 atoms): 928 s on 32 vCPUs (Intel Xeon).", "HSE06-D3(BJ) single points on 4 structures in our DFT code, with a search for lower electronic states (129 atoms): 4,115 s on 32 vCPUs (AMD EPYC).", "r²SCAN+rVV10 force constants by finite differences in our DFT code, 3 runs (124 to 129 atoms): 1,673 to 5,013 s each on 16 vCPUs (Intel Xeon).", "r²SCAN+rVV10 force constants by finite differences in our DFT code (5 atoms): 193 s on 8 vCPUs (Intel Xeon).", "r²SCAN+rVV10 force constants by finite differences in our DFT code, 2 runs (129 atoms): 2,127 to 4,719 s each on 32 vCPUs (AMD EPYC, Intel Xeon)."]}